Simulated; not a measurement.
{"formula": "Ba6P3O", "space_group": "Cmc2_1", "property": "Bader charges", "method": {"name": "r²SCAN+rVV10, with Bader's analysis of the density", "program": "our DFT code", "known_error": "In our tests on over 100 crystals, our DFT code's and VASP's mean charges of an element differed by 0.01 e in the median, and by about 0.3 e at most, in perchlorates, where our DFT code's match a calculation with all the electrons."}, "notes": ["Sites are numbered by element in the order of the structure's list, and are given only where an element's atoms differ by 0.05 e or more.", "A Bader charge is not an oxidation state: in a salt it's usually smaller, and in an alloy it also counts how the atoms share the space.", "Our own script averages the atoms' charges, and gives any maximum of the density on a bond between two like atoms of a non-metal or metalloid to those atoms.", "Electrons between the atoms, as in an electride, count as an atom's unless the density has a maximum there.", "The remaining notes are on the crystal's structure and ground state.", "r²SCAN+rVV10 can give a metal moments that are too large, or that the real one lacks, and can choose the wrong order."], "caution": "The crystal's structure or ground state is in some doubt; see the notes after the results.", "values": {"mean_charges_e": {"Ba": 1.25, "P": -1.97, "O": -1.47}, "charges_of_unlike_sites_e": {"Ba1": 1.33, "Ba2": 1.27, "Ba3": 1.27, "Ba4": 1.17, "P1": -2.01, "P2": -1.95}, "mean_basin_volumes_Å3": {"Ba": 32.9, "P": 46.4, "O": 21.1}, "electrons_outside_the_atoms_per_formula_unit": 0.12}, "structure": {"cell": {"a": 12.426, "b": 15.492, "c": 7.507}, "sites": [["Ba", "4a", 0, 0.0365, 0], ["Ba", "4a", 0, 0.212, 0.4844], ["Ba", "8b", 0.1515, 0.2607, 0.9964], ["Ba", "8b", 0.1534, 0.4837, 0.4661], ["P", "4a", 0, 0.3796, 0.7447], ["P", "8b", 0.1817, 0.1051, 0.6967], ["O", "4a", 0, 0.1787, 0.1475]], "relaxed_in": "r²SCAN+rVV10", "starting_structure": "a calculated one from the Alexandria database"}, "ground_state": {"method": "r²SCAN+rVV10", "program": "our DFT code", "energy_above_hull_meV_per_atom": 58, "magnetic_order": "ferromagnetic", "kind_of_order_is_decided_in_this_method": false}, "notes_on_the_results": {"notes": ["The density has maxima away from the nuclei, whose 0.12 electrons per formula unit belong to no atom.", "The remaining notes are on the crystal's structure and ground state.", "The magnetic order is undecided, since no order with opposed spins was tried."]}, "run_times": {"this_property": ["Our DFT code, r²SCAN+rVV10 single point with Bader charges (20 atoms, 120 k-points, spin-polarised): 2.0 min on 16 vCPUs (AMD EPYC)."]}}